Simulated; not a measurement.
{"formula": "SrRhF6", "space_group": "R-3", "property": "Bader charges", "method": {"name": "r²SCAN, with Bader's analysis of the density", "program": "our DFT code", "known_error": "In our tests on over 100 crystals, our DFT code's and VASP's mean charges of an element differed by 0.01 e in the median, and by about 0.3 e at most, in perchlorates, where our DFT code's match a calculation with all the electrons."}, "notes": ["A Bader charge is not an oxidation state: in a salt it's usually smaller, and in an alloy it also counts how the atoms share the space.", "Our own script averages the atoms' charges, and gives any maximum of the density on a bond between two like atoms of a non-metal or metalloid to those atoms.", "The remaining notes are on the crystal's structure and ground state.", "r²SCAN can choose the wrong magnetic order, or give one to a crystal that really has none."], "caution": "The crystal's structure or ground state is in some doubt; see the notes after the results.", "values": {"mean_charges_e": {"Sr": 1.77, "Rh": 2.04, "F": -0.64}, "mean_basin_volumes_Å3": {"Sr": 17.8, "Rh": 10.5, "F": 15.8}}, "structure": {"cell": {"a": 5.316, "c": 15.145}, "sites": [["Sr", "3a", 0, 0, 0], ["Rh", "3b", 0, 0, 0.5], ["F", "18f", 0.0284, 0.3039, 0.4254]], "relaxed_in": "r²SCAN", "starting_structure": "a calculated one from the Alexandria database"}, "ground_state": {"method": "r²SCAN", "program": "our DFT code", "energy_above_hull_meV_per_atom": 36, "magnetic_order": "ferromagnetic", "kind_of_order_is_decided_in_this_method": false}, "notes_on_the_results": {"notes": ["The remaining notes are on the crystal's structure and ground state.", "The crystal lies 36 meV per atom above another structure of this formula, one built by analogy with a form of BaIrF₆, in space group R-3 too but with its atoms arranged differently.", "Another structure of this formula, one from the Materials Project in space group R-3m, lies 30 meV per atom below the crystal.", "The magnetic order is undecided, since the lowest states are too close to rank with confidence.", "The gap depends on the order: in r²SCAN and on the same k-points, another state, with opposed spins and no net moment, has a gap that is 0.13 eV wider.", "Without a U, the gap in r²SCAN of a compound with moments on an open d shell can be several times too narrow.", "The ground state leaves out spin–orbit coupling, which is strong on Rh, and can change or remove the moments, and with them the order and any gap."]}, "run_times": {"this_property": ["Our DFT code, r²SCAN single point with Bader charges (8 atoms, 400 k-points, spin-polarised): 34 s on 4 vCPUs (AMD EPYC)."]}}